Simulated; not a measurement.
{"property": "XPS core-level shifts at a defect", "host": "cuprite Cu₂O", "formula": "Cu2O", "space_group": "Pn-3m", "defect": "Zn on a site of Cu next to a vacancy of Cu", "symbol": "Zn_Cu–v_Cu(0)", "charge": 0, "series": ["Core-level shifts of Zn in cuprite Cu₂O", "Core-level shifts of the host's atoms around a guest on a site of Cu next to a vacancy of Cu in cuprite Cu₂O"], "method": "Every value is calculated by DFT, and not measured, in the plane-wave PAW program VASP 6.6.1. The cell has 120 sites, on a lattice from r²SCAN in our DFT code, with one mean-value k-point, a cutoff of 410 eV, a finer grid for the density than usual and the PAW files Cu, O and Zn. The start is the lowest state of this charge in an earlier search of many sites, shapes and spins, in r²SCAN and HSE06. Its relaxation is in the meta-GGA r²SCAN, as a closed shell. That state's bonds, charges and core levels are used to choose at most three atoms, within 5.5 Å of the defect. On that structure, r²SCAN, the screened hybrid HSE06 and the GGA PBEsol give each one's binding energy as the difference of two total energies (ΔSCF), without and with a whole core hole. Its electron leaves the cell, the valence electrons relax, and the atoms and the other core electrons are held. The hole has no spin, and there is no spin–orbit coupling. Such an energy holds a constant of the PAW file, so only its shift is given, from a reference in the same supercell. Our own code aligns each cell with the perfect one by its far atoms' core levels, and takes out the potential of a charged defect's images, as Kumagai and Oba's point charges (Phys. Rev. B 89, 195205) in the crystal's calculated static permittivity. Bader charges are from critic2, with the smooth valence density summed in the whole density's basins, so they can differ from all-electron ones. The warm-ups start from neutral atoms' density, which in a charged cell draws a harmless warning from VASP's mixer (BRMIX).", "definitions": "A positive shift is to a higher binding energy. It's that between two peaks of one sample, with one Fermi level, in the limit of few defects. A defect that moves the Fermi level also moves all the peaks together, which isn't counted. A charged defect's own potential is counted, with no screening by free carriers or by a nearby defect of the other sign. The initial-state part is from the Kohn–Sham core level in the ground state, and the screening part is the rest, which is negative where the electrons screen the hole better than at the reference. The final state is the one that an SCF with a closed shell reached, and there are no satellites, widths or intensities. Few atoms lie beside a dilute defect, so a shift doesn't show that its peak could be seen. A small v is a vacancy.", "lab_check": "This method missed its lab check, whose mark was a mean miss of 25%. On 36 shifts of a host's atom with one or two known bonds changed, r²SCAN's mean miss was 0.63 eV, or 56% of the measured shifts' mean size (59% in HSE06 and 52% in PBEsol). Of the 34 that were measured at 0.3 eV or more, it gave 33 the right sign and 1 almost no shift, but it gave the smaller shift of Si–H in silicon the wrong sign. All are lines of O, C, Si, Ge or As, so no metal's line was checked, and none was measured at a lone defect in a bulk crystal. They are of the same bond at a surface, at an interface or in a film, where its strain, screening and charge differ. Our shift was too large in 13 of the 14 where our defect was charged (mostly O–H), and too small in 15 of the 22 where it was neutral. On 6 shifts between two forms of a guest, mostly in heavily doped or implanted samples, r²SCAN's mean miss was 2.55 eV (89%), with every sign right. Most of that miss is from two shifts in SiO₂ between forms of opposite charge, which it made about 2.5 times too large.", "known_error": "In our tests in r²SCAN, a cell about twice as large moved 35 shifts at 16 charged defects by a mean 0.02 eV (1.5% of their mean size) and at most 0.08, and 12 shifts at 6 neutral ones by a mean 0.04 eV (6%) and at most 0.15, at a deep defect in silicon. A cutoff of 600 eV with harder PAW files for the light elements moved 20 shifts by a mean 0.01 eV (0.7%). Like atoms' core levels in the perfect cells differ by up to 0.04 eV, and mostly by under 0.01, so a shift of under 0.1 eV means little. Searching 61 defects again, with three times the random moves, found a lower state at 7 of their 183 stable charges (4%).", "lines": [{"line": "Zn 2p", "atom": "Zn1", "which": "the defect's own Zn", "neighbours_in_r²SCAN": "4 O at 2.02 Å", "Bader_charge_in_r²SCAN_e": 1.27, "against": "the line of Zn_Cu(+1) in the same crystal", "note": "With the hole in the reference the lowest empty level lies only 0.05 eV in r²SCAN above the highest filled one, at this k-point, and the far atoms feel only part of the charge that they do of a hole in the perfect crystal (66% in r²SCAN). So some charge may have fallen towards that hole, or another final state may lie close by, and this shift is less sure.", "shift_eV": {"r²SCAN": -1.16, "HSE06": -1.55}, "no_value": {"PBEsol": "Its reference gave no value. With the core hole, the far atoms feel about half of the usual charge or less, by a rough test of ours. So unless a filled defect level is only polarised, the valence band may have given the defect much of an electron, leaving a hole spread over the cell, whose energy this cell can't give."}, "agreement_between_methods": "The two methods agree on the sign. They span 0.39 eV, or 29% of their mean size.", "parts_in_r²SCAN_eV": {"initial_state": -2.06, "screening": 0.9}, "alignment_and_images_included_in_r²SCAN_eV": -0.55, "reference_sites_in_r²SCAN": [{"neighbours": "2 O at 1.85 Å", "Bader_charge_e": 1.02}]}, {"line": "O 1s", "atom": "O4", "which": "the O whose bonds the defect changes most, or one of several such, which is on or near a site of its own, 1.6 Å from the nearest part of the defect", "neighbours_in_r²SCAN": "3 Cu at 1.86 to 1.87 Å and 1 Zn at 2.02 Å", "Bader_charge_in_r²SCAN_e": -1.13, "against": "the line of O in the perfect crystal", "shift_eV": {"r²SCAN": -0.32, "HSE06": -0.32, "PBEsol": -0.34}, "agreement_between_methods": "The three methods agree on the sign. They span 0.02 eV, or 6% of their mean size.", "parts_in_r²SCAN_eV": {"initial_state": -0.26, "screening": -0.06}, "alignment_and_images_included_in_r²SCAN_eV": -0.12, "reference_sites_in_r²SCAN": [{"neighbours": "4 Cu at 1.84 Å", "Bader_charge_e": -1.1}]}, {"line": "Cu 2p", "atom": "Cu12", "which": "of the Cu at and around the defect, the one with the largest initial-state shift, which is on or near a site of its own, 2.7 Å from the nearest part of the defect", "neighbours_in_r²SCAN": "2 O at 1.85 to 1.86 Å", "Bader_charge_in_r²SCAN_e": 0.53, "against": "the line of Cu in the perfect crystal", "shift_eV": {"r²SCAN": 0.15, "HSE06": 0.16, "PBEsol": 0.15}, "agreement_between_methods": "The three methods agree on the sign. They span 0.01 eV, or 7% of their mean size.", "parts_in_r²SCAN_eV": {"initial_state": 0.15, "screening": 0.0}, "alignment_and_images_included_in_r²SCAN_eV": -0.12, "reference_sites_in_r²SCAN": [{"neighbours": "2 O at 1.84 Å", "Bader_charge_e": 0.55}]}], "structure_in_r²SCAN": {"shape": "One Zn lies between the sites, with 4 O at 2.02 Å. A 2-fold site of Cu is empty, 1.50 Å from the Zn. A 2-fold site of Cu is empty, 1.50 Å from the Zn. The two empty sites are 3.00 Å apart.", "largest_force_eV_per_Å": 0.03, "triplet_above_the_closed_shell_at_this_structure_and_k_point_eV": 0.99, "nearest_and_most_shifted_atoms": {"columns": "atom, x, y and z (Å from the defect's middle), Bader charge (e), and initial-state shift (eV; Cu 2p, O 1s and Zn 2p) from its own site in the perfect crystal, or for one of the defect's own atoms from its reference", "rows": ["Zn1 0.004 0.000 -0.002 +1.27 -2.06", "O2 -0.926 1.793 -0.017 -1.13 -0.24", "O3 -0.926 -1.792 0.018 -1.13 -0.24", "O4 0.933 -0.019 1.794 -1.13 -0.26", "O5 0.933 0.019 -1.796 -1.13 -0.25", "Cu6 2.007 1.064 -2.906 +0.55 -0.10", "Cu7 2.249 -1.093 -1.102 +0.53 +0.15", "Cu8 2.010 -1.060 2.907 +0.55 -0.10", "Cu9 2.251 1.092 1.102 +0.53 +0.14", "Cu10 -2.006 -2.935 1.019 +0.55 -0.07", "Cu11 -2.007 2.936 -1.016 +0.55 -0.06", "Cu12 -2.249 -1.125 -1.100 +0.53 +0.15", "Cu13 -2.248 1.124 1.101 +0.53 +0.15", "Cu14 -0.001 1.017 3.026 +0.54 -0.06", "Cu15 0.001 -1.017 -3.029 +0.54 -0.06", "Cu16 -0.017 -3.054 -1.002 +0.54 -0.04"]}, "references": {"Zn_Cu(+1)": "One Zn lies on a 2-fold site of Cu, with 2 O at 1.85 Å."}, "primitive_cell_Å": ["4.2470 0.0000 0.0000", "0.0000 4.2470 0.0000", "0.0000 0.0000 4.2470"], "supercell_matrix": [[-2, 1, 2], [2, -2, 1], [2, 1, 2]], "nearest_image_Å": 12.7}, "run_times": ["r²SCAN relaxation in VASP, with core levels and a triplet's single point, 2 runs (119 to 120 atoms): 1,262 to 3,830 s each on 16 vCPUs (AMD EPYC, Intel Xeon).", "r²SCAN relaxation of the perfect cell in VASP, with core levels (120 atoms): 454 s on 16 vCPUs (AMD EPYC).", "r²SCAN single point in VASP, and its Bader charges in critic2, 3 runs (119 to 120 atoms): 435 to 602 s each on 16 vCPUs (AMD EPYC, Intel Xeon).", "r²SCAN single points without a core hole and with each, in VASP, from a semilocal warm-up, 4 runs (119 to 120 atoms): 516 to 1,067 s each on 16 vCPUs (AMD EPYC).", "HSE06 single point without a core hole, in VASP, from a semilocal warm-up, 3 runs (119 to 120 atoms): 1,558 to 2,334 s each on 16 vCPUs (AMD EPYC, Intel Xeon).", "HSE06 single point with a core hole, in VASP, from a semilocal warm-up, 6 runs (119 to 120 atoms): 1,105 to 2,391 s each on 16 vCPUs (AMD EPYC, Intel Xeon).", "PBEsol single points without a core hole and with each, in VASP, from a semilocal warm-up, 4 runs (119 to 120 atoms): 308 to 935 s each on 16 vCPUs (AMD EPYC, Intel Xeon).", "PBEsol single point without a core hole, in VASP, from a semilocal warm-up (120 atoms): 175 s on 16 vCPUs (AMD EPYC)."]}